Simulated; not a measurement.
{"formula": "Ba3CoTa2O9", "space_group": "P-3m1", "property": "effective masses", "method": {"name": "r²SCAN+U without spin–orbit coupling or phonons, as the bare bands' conductivity masses, averaged over each edge's carriers at 300 K", "program": "The DFT code and BoltzTraP2 26.3.1"}, "notes": ["A carrier's mass is the harmonic mean over directions.", "The distance to the next band is the least at one k-point, among the states within 0.1 eV of the edge.", "The masses are averaged over magnetic domains.", "The moments are held in their order, which a real crystal may have lost at 300 K. Another order, even of nearly the same energy, can halve or double a heavy mass.", "These masses can depend strongly on the U, and with the same U two codes differed by a quarter in one of our tests. Real carriers in such a crystal may hop as small polarons, which are left out.", "The remaining notes are on the crystal's structure and ground state.", "In our tests on oxides, the gap in r²SCAN with a U missed measured ones by 0.5 eV on average, and was about as often too wide as too narrow.", "r²SCAN+U can choose the wrong magnetic order, or give one to a crystal that really has none."], "caution": "Some of these results are doubtful; see the notes after them.", "structure": {"cell": {"a": 5.781, "c": 7.12}, "sites": [["Ba", "1a", 0, 0, 0], ["Ba", "2d", "1/3", "2/3", 0.3386], ["Co", "1b", 0, 0, 0.5], ["Ta", "2d", "1/3", "2/3", 0.8245], ["O", "3e", 0.5, 0, 0], ["O", "6i", 0.1724, 0.8276, 0.6763]], "relaxed_in": "r²SCAN+U (U = 2.3 eV on Co)", "starting_structure": "a calculated one from the Materials Project"}, "values": {"electron_mass_mₑ": 1.1, "electron_masses_by_direction_mₑ": {"in the ab plane": 1.0, "along c": 1.3}, "electron_density_of_states_mass_mₑ": 1.0, "effective_density_of_conduction_states_at_300_K_per_cm3": 2.6e+19, "distance_to_the_next_conduction_band_of_its_spin_eV": 0.64, "hole_mass_mₑ": 6.3, "hole_masses_by_direction_mₑ": {"in the ab plane": 4.6, "along c": 27}, "hole_density_of_states_mass_mₑ": 6.4, "effective_density_of_valence_states_at_300_K_per_cm3": 4e+20, "distance_to_the_next_valence_band_of_its_spin_eV": 0.04}, "ground_state": {"method": "r²SCAN+U", "program": "dft", "energy_above_hull_meV_per_atom": 0, "magnetic_order": "antiferromagnetic", "kind_of_order_is_decided_in_this_method": false}, "notes_on_the_results": {"notes": ["The magnetic cell is twice as large as the crystal's primitive cell. That folds the bands, so the next band can be the same one, brought from another wavevector.", "The remaining notes are on the crystal's structure and ground state.", "The magnetic order is undecided, since the lowest states are too close to rank with confidence.", "The gap depends on the order: in r²SCAN+U and on the same k-points, another state, with a net moment of 3.0 μB per formula unit, has a gap that is 0.31 eV narrower."], "on_the_method": {"known_error": "We have no test on magnets or on bands as narrow as its holes', whose masses depend strongly on the functional and the U, and whose real carriers often hop as small polarons."}}, "run_times": {"this_property": ["r²SCAN+U single point with band energies, 5 runs (30 atoms, 144 k-points, spin-polarised): from 31 s (bands at 39 k-points) to 2.4 min (bands at 273 k-points) on 16 vCPUs (AMD EPYC), summing to 7.9 min.", "BoltzTraP2, band interpolation and Boltzmann transport (30 atoms, 8 bands, 461 irreducible k-points): 5 s on 4 vCPUs (AMD EPYC).", "Together these used 2.1 vCPU-hours."]}}